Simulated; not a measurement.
{"formula": "SrPd2Al", "space_group": "R-3m", "property": "plasma frequency and Fermi velocity", "method": {"name": "r²SCAN", "program": "The DFT code and BoltzTraP2 26.3.1", "known_error": "In our tests on 28 metals, its plasma frequencies missed the measured ones by 13% in the median and were mostly too high, most of all in the magnets Fe and FeSn, at 1.7 and 2.6 times the measured."}, "notes": ["BoltzTraP2 interpolated the bands from 1744 irreducible k-points. The sums over the Fermi surface are at 300 K, without spin–orbit coupling. The plasma frequency is Drude's, unscreened. All electrons are taken to have one mean free path λ, which isn't calculated. Correlations that make electrons heavier are left out."], "structure": {"cell": {"a": 4.354, "c": 16.156}, "sites": [["Sr", "3a", 0, 0, 0], ["Pd", "6c", 0, 0, 0.1996], ["Al", "3b", 0, 0, 0.5]], "relaxed_in": "r²SCAN", "starting_structure": "a calculated one from the Alexandria database"}, "values": {"plasma_frequency_eV": 5.66, "rms_fermi_velocity_1e5_m_per_s": 8.24, "resistivity_times_mean_free_path_1e-16_ohm_m2": 13.3, "lowest_plasma_frequency_eV": 2.89, "highest_plasma_frequency_eV": 6.63, "resistivity_times_mean_free_path_along_best_axis_1e-16_ohm_m2": 9.94, "resistivity_times_mean_free_path_along_worst_axis_1e-16_ohm_m2": 39.7}, "ground_state": {"method": "r²SCAN", "program": "dft", "energy_above_hull_meV_per_atom": 26, "magnetic_order": "none"}, "notes_on_the_results": {"notes": ["The plasma frequency is 6.63 eV in the ab plane and 2.89 along c, with a root mean square of 5.66. On their own k-mesh, these sums have 0.40 states per eV and atom at the Fermi level.", "The resistivity times λ is 9.94 × 10⁻¹⁶ Ω m² in the ab plane and 39.7 along c, with a harmonic mean of 13.3.", "The remaining notes are on the crystal's structure and ground state.", "Another structure of this formula, one from Alexandria in space group Pmmn, lies 16 meV per atom below the crystal."]}, "run_times": {"this_property": ["r²SCAN single point with band energies, 5 runs (4 atoms, 675 k-points): from 11 s (bands at 101 k-points) to 26 s (bands at 320 k-points) on 4 vCPUs (Intel Xeon), summing to 97 s.", "r²SCAN single point with band energies, 2 runs (4 atoms, 675 k-points): 6 s (bands at 638 k-points) and 13 s (bands at 1,744 k-points) on 16 vCPUs.", "BoltzTraP2, band interpolation and Boltzmann transport, 4 runs (4 atoms, 3 bands): from 8 s (101 irreducible k-points) to 21 s (1,744 irreducible k-points) on 4 vCPUs (Intel Xeon), summing to 49 s.", "Together these used 15 vCPU-minutes."]}}